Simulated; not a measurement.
{"fragment": "Ru", "formula": "Ru", "face": "Ru(10-11)", "about": "Part of a network of reactions for the thermal atomic layer deposition of Ru on itself. The slab was cut from the crystal at rev-vdW-DF2's lattice (a = 2.711, c = 4.276 Å), and is 6.5 Å thick, with its lowest 50% of atoms held. In rev-vdW-DF2 its surface energy is 10% above that of the lowest face that was tried, (0001). In rev-vdW-DF2's tests of this slab with Cl, CO and an adatom, a finer k-mesh than the energies' moved an energy of adsorption by up to 0.02 eV (1.0%), a wider cell (where the site was the same) by 0.008 eV (0.4%), and more held layers by 0.09 eV (4.8%), where the percentages are of those energies' mean size.", "method": "Plane-wave PAW DFT. rev-vdW-DF2 made the structures and vibrations, from starts that learned potentials proposed, and r²SCAN+rVV10, optB88-vdW and RPBE are single points on those structures. optB88-vdW is close kin to rev-vdW-DF2, so their agreement shows little, and RPBE has no dispersion, so it binds large fragments too weakly. A star marks what is adsorbed. Each fragment is alone in its cell on a clean face, where a film that grows is crowded and rough. Energies are electronic, with no zero-point energy unless they say so. The slab is Ru56, with its lowest 28 atoms held, in a cell of 0.93 nm² by 22.5 Å, with a dipole correction. Its k-mesh is 2×2 shifted for structures and 3×3 for energies, which are extrapolated from a Gaussian smearing of 0.2 eV. Each energy had a search for lower electronic states. rev-vdW-DF2's also tested for a magnet, and the other methods have spin only where it found one. Free molecules and solids were relaxed in rev-vdW-DF2 too, in cells and meshes of their own, and each method has one cutoff for them and the slab. Atoms count as bonded within 1.22 times the sum of their covalent radii plus 0.1 Å, and hollows of different stacking aren't told apart. Wavenumbers are with the slab held still, so by the reduced mass the stretch of a bond to one of its atoms is too low, by up to about half where that atom is much the lighter.", "search": "The learned potential PET-MAD relaxed 32 starts, which were made by docking it at random sites. Another learned potential relaxed 48 more starts. DFT relaxed 2 of the proposed structures.", "known_errors": ["Against 9 binding energies of H, O and small molecules on Ru, Rh and Ir, derived from measurements, the mean absolute error was 0.33 eV (29% of the mean size) in rev-vdW-DF2, 0.49 (43%) in r²SCAN+rVV10, 0.33 (29%) in optB88-vdW and 0.29 (25%) in RPBE. In rev-vdW-DF2, all of them were too strong. RPBE's error is mostly that of NH₃ and two alkanes, which it binds too weakly or not at all. In rev-vdW-DF2, 7 differences between them of over 0.2 eV (0.61 on average) were 25% off, and 100% had the right sign. So rev-vdW-DF2 missed our pass mark (0.2 eV and 25%, with differences under 50% off and 85% right in sign). Trends between faces are barely tested. No measured case had a halogen, a precursor or a large ligand, or was on Mo or a compound.", "A random 75 early fragments were searched again, about three times as hard and from another seed. In rev-vdW-DF2 that found a state over 0.1 eV lower (3% of a mean formation energy) in 6 of them, by at most 0.8 eV. The larger ones among them had had about 50 to 65 starts on PET-MAD, where later ones have 112."], "formation_energy_eV": {"reaction": "Ru(solid) → Ru*", "rev-vdW-DF2": 0.82, "r²SCAN+rVV10": 0.86, "optB88-vdW": 0.75, "RPBE": 0.7, "range": "0.16 eV, 20% of their mean size (0.11 eV without RPBE)", "signs": "agree"}, "in_rev-vdW-DF2": {"bonded": "Ru to 4 Ru", "bonds_to_the_slab_Å": {"Ru1–Ru(s)": [2.46, 2.47, 2.51, 2.51]}, "bader_charge_e": -0.06, "work_function_eV": {"clean": 5.2, "with_it": 4.82}, "d_band_centre_of_the_bonded_atoms_when_clean_eV": -1.38, "largest_move_of_a_slab_atom_Å": 0.11, "wavenumbers_cm-1": "92 108 203", "poses_and_their_eV_above_it_on_the_structures_mesh": [["Ru to 4 Ru", 0.0], ["Ru to 3 Ru", 0.8]], "structure_Å": "Ru1 0.00 0.00 1.49; Ru(s) 1.20 1.36 -0.23; Ru(s) 1.20 -1.37 -0.23; Ru(s) -1.42 1.43 0.08; Ru(s) -1.42 -1.43 0.08"}, "run_times": ["a search for a fragment's poses with the learned potential PET-MAD (57 atoms): 97 s on 16 vCPUs (Intel Xeon).", "relaxations with a learned potential, and not DFT (57 atoms): 4 s on one shared H100.", "rev-vdW-DF2 relaxation of a slab, 3 runs (56 to 57 atoms): 27 to 117 s each on 16 vCPUs (AMD EPYC, Intel Xeon).", "rev-vdW-DF2 single point on a slab, with a search for lower electronic states, 3 runs (56 to 57 atoms): 19 to 242 s each on 16 vCPUs (AMD EPYC).", "r²SCAN+rVV10 single point on a slab, with a search for lower electronic states, 2 runs (56 to 57 atoms): 134 to 236 s each on 16 vCPUs (AMD EPYC, Intel Xeon).", "optB88-vdW single point on a slab, with a search for lower electronic states, 2 runs (56 to 57 atoms): 45 to 75 s each on 16 vCPUs (AMD EPYC, Intel Xeon).", "RPBE single point on a slab, with a search for lower electronic states, 2 runs (56 to 57 atoms): 45 to 65 s each on 16 vCPUs (AMD EPYC, Intel Xeon).", "rev-vdW-DF2 force constants of an adsorbate by finite differences in the DFT code (57 atoms): 77 s on 16 vCPUs (Intel Xeon)."]}